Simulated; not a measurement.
{"formula": "Zr6SnBi", "space_group": "Amm2", "property": "Bader charges", "method": {"name": "r²SCAN, with Bader's analysis of the density", "program": "our DFT code", "known_error": "In our tests on over 100 crystals, our DFT code's and VASP's mean charges of an element differed by 0.01 e in the median, and by about 0.3 e at most, in perchlorates, where our DFT code's match a calculation with all the electrons."}, "notes": ["Sites are numbered by element in the order of the structure's list, and are given only where an element's atoms differ by 0.05 e or more.", "A Bader charge is not an oxidation state: in a salt it's usually smaller, and in an alloy it also counts how the atoms share the space.", "Our own script averages the atoms' charges, and gives any maximum of the density on a bond between two like atoms of a non-metal or metalloid to those atoms.", "Electrons between the atoms, as in an electride, count as an atom's unless the density has a maximum there.", "The values leave out spin–orbit coupling."], "structure": {"cell": {"a": 5.195, "b": 6.757, "c": 10.341}, "sites": [["Zr", "2a", 0, 0, 0], ["Zr", "2b", 0.5, 0, 0.2589], ["Zr", "4d", 0, 0.2305, 0.7269], ["Zr", "4e", 0.5, 0.2275, 0.5315], ["Sn", "2a", 0, 0, 0.4613], ["Bi", "2b", 0.5, 0, 0.7978]], "relaxed_in": "r²SCAN", "starting_structure": "a calculated one from the Alexandria database"}, "values": {"mean_charges_e": {"Zr": 0.52, "Sn": -1.61, "Bi": -1.5}, "charges_of_unlike_sites_e": {"Zr1": 0.53, "Zr2": 0.56, "Zr3": 0.49, "Zr4": 0.52}, "mean_basin_volumes_Å3": {"Zr": 19.9, "Sn": 30.5, "Bi": 31.4}}, "ground_state": {"method": "r²SCAN", "program": "our DFT code", "energy_above_hull_meV_per_atom": 36, "magnetic_order": "none"}, "run_times": {"this_property": ["Our DFT code, r²SCAN single point with Bader charges (8 atoms, 480 k-points): 50 s on 4 vCPUs (AMD EPYC)."]}}